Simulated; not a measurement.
{"material": "amorphous SiO₂/largely crystalline HfO₂ with an oxide layer of 50% Lu and 50% P", "family": "dipole layers between amorphous silica and largely crystalline hafnia", "design": {"dopant": "P", "codopant": "Lu", "share": 50}, "added_cations_1e14_per_cm2": {"Lu": 3.63, "P": 3.63}, "method": "Learned potentials made this structure. NEP89 quenched the two films, and PET-MAD relaxed them, and then, with every mass set to 25 u, melted the middle of the stack at 5000 K, held it at 3200 K for 4.5 ps, cooled it to 1400 K in 9 ps and then to 100 K, and relaxed it. r²SCAN at 500 eV (PAW, Γ point, dipole correction) then relaxed it for up to 12 steps, towards 0.12 eV/Å. Atoms tagged 0 stayed where the potentials put them, and those tagged 2 moved as one body. The undoped stacks' and crystalline oxides' values were calculated beforehand in the DFT code, with the same PAW files. A threshold shift is the vacuum step of a blank, which is the same stack with a layer of HfO₂, less this stack's. In trials with P alone, no chain of bonds joined the silica to the hafnia in 3 of 16 cells. The shift of such a cell is that of two separate faces with the oxide between them, and not of a bonded gate stack.", "check_against_measurements": "This method missed its check: for six elements, differences between mean shifts were 0.32 V off, where 0.25 was allowed and predicting no change gives 0.44. That supports a large change's direction, and not its size. The other quantities are unchecked. No measured shift was compared for Lu. No measured shift was compared for P.", "limits": "There is no silicon channel, gate metal or fixed charge, and the layer was put at the interface by hand. The potentials have no explicit long-range electrostatics. PET-MAD's energies favour large dipoles more than r²SCAN's do, so it probably exaggerates differences between layers. The slab's free faces can set its gap. The melt's height is fixed by an assumed volume for each oxide, which the added thickness mostly repeats.", "note": "This is one small glass. Its step scatters from glass to glass by 0.6 to 1.2 V, depending on the layer, so only the mean of many is a prediction. A state's shares are as the DFT code divides it among the atoms, and another division would give other shares.", "zero_of_the_shifts": "The blank only adds HfO₂ to HfO₂, which should shift nothing, yet its vacuum step lies 0.26 ± 0.05 V from that of the stack with no layer, for an unknown cause. So the zero of these shifts is unsure by about that much, and those from the blank were mostly more negative than the measured ones.", "threshold_shift_of_all_cells_V": {"mean": -0.295, "standard_error": 0.094, "cells": 126, "mean_from_the_stack_with_no_layer": -0.034}, "r2SCAN": {"vacuum_step_hafnia_less_silica_eV": -1.218, "slab_gap_eV": 4.368, "highest_filled_state_shares": {"Si": 0.03, "O": 0.88, "Hf": 0.0, "P": 0.0, "Lu": 0.09}, "lowest_empty_state_shares": {"Si": 0.0, "O": 0.4, "Hf": 0.6, "P": 0.0, "Lu": 0.0}, "threshold_shift_V": 0.367, "largest_force_left_eV_per_angstrom": 0.074, "dopants": {"Lu": {"effective_coordination_number": 5.16, "oxygen_bond_angstrom": 2.181, "share_of_its_oxygens_on_Si": 0.33, "share_of_its_oxygens_on_Hf": 0.39}, "P": {"effective_coordination_number": 3.95, "oxygen_bond_angstrom": 1.536, "share_of_its_oxygens_on_Si": 0.12, "share_of_its_oxygens_on_Hf": 0.5}}, "Si_O_Si_bridges": 43, "oxygens_on_one_Si": 10, "O_O_bonds": 0}, "structure_from_the_learned_potentials": {"cell_angstrom": [10.5, 10.5, 30.0], "elements": "Si O Si O O O O O O Si O O O O Si Si O Si O Si O O O O Si O Si Si O O Si O O Si Si Si O O O Si O Si O O O Si Si Si Si O O O O O O O O O O O Si Si O O Si O O Si O O O O O O O Hf Hf O O Hf O O O Hf O O Hf O Hf O O Hf O Hf O O Hf Hf O O Hf O O Hf O O O O Hf Hf Hf O O O O O Hf O Hf O O O O O O O O Hf Hf O O O Hf Hf Hf O O O O O O Hf Hf O O O O P O P O P O P O O O Lu O O O O Lu Lu O O Lu O", "tags": "000101000011010100011110011110011111011001010010000110010001110111100011112121111121212121212111112212112121222211122122222112111221221212221222111111111111111111111111", "positions_angstrom": [[9.522, 5.212, 6.526], [1.116, 10.161, 7.737], [8.882, 2.516, 6.519], [3.385, 9.607, 12.088], [2.77, 6.05, 5.694], [8.494, 3.286, 12.826], [8.828, 3.955, 5.742], [6.67, 3.954, 9.092], [2.35, 8.626, 5.812], [1.227, 9.735, 6.147], [8.826, 8.018, 12.415], [4.531, 3.327, 17.848], [7.623, 1.512, 6.252], [4.374, 8.273, 10.165], [9.323, 7.994, 6.466], [3.444, 4.393, 9.251], [2.025, 3.406, 5.431], [4.542, 7.228, 8.977], [2.175, 1.933, 7.482], [3.307, 0.443, 11.116], [6.658, 0.891, 13.166], [0.788, 1.875, 9.579], [2.388, 1.746, 11.658], [5.944, 7.46, 8.158], [6.15, 8.318, 6.778], [4.855, 0.787, 11.105], [10.253, 6.697, 17.312], [9.58, 7.916, 9.53], [2.754, 0.209, 9.621], [8.635, 5.38, 7.894], [1.447, 2.0, 6.024], [7.512, 9.88, 10.921], [6.533, 2.467, 11.017], [7.53, 8.336, 11.405], [9.42, 4.11, 11.862], [1.397, 2.769, 10.762], [1.71, 0.561, 5.304], [4.311, 3.079, 9.564], [6.029, 8.11, 12.076], [3.375, 7.465, 6.262], [9.518, 6.581, 5.684], [5.694, 1.707, 12.206], [7.717, 8.217, 6.358], [4.278, 5.745, 9.608], [3.365, 7.484, 7.887], [2.111, 4.739, 6.407], [10.14, 7.038, 12.122], [8.258, 4.146, 8.869], [6.875, 0.624, 7.418], [3.033, 4.495, 7.703], [9.944, 7.774, 7.972], [4.663, 2.683, 12.918], [0.38, 3.28, 11.885], [5.924, 9.937, 6.87], [8.842, 2.826, 8.117], [9.009, 1.345, 10.622], [4.935, 7.755, 5.807], [0.576, 4.932, 6.906], [10.242, 9.147, 5.777], [9.844, 9.478, 9.874], [8.61, 0.041, 9.846], [5.866, 2.656, 9.563], [5.98, 1.523, 8.411], [8.032, 7.538, 10.04], [4.406, 8.343, 11.768], [8.998, 4.352, 10.304], [10.191, 0.552, 14.052], [1.67, 0.915, 8.634], [10.326, 1.927, 6.147], [8.086, 10.448, 8.263], [2.154, 4.104, 10.218], [1.042, 7.419, 12.94], [8.459, 6.319, 21.035], [3.254, 3.962, 20.135], [1.366, 4.669, 24.692], [3.065, 2.02, 20.352], [8.372, 6.114, 23.162], [3.601, 7.017, 18.856], [10.087, 0.957, 18.953], [8.123, 5.034, 19.427], [5.298, 7.405, 16.356], [1.349, 1.285, 21.093], [6.614, 2.278, 22.686], [10.151, 2.276, 20.519], [1.36, 2.226, 24.629], [8.472, 3.512, 20.692], [3.115, 3.522, 24.268], [0.248, 5.335, 16.585], [6.616, 3.528, 24.272], [1.356, 6.463, 21.045], [4.869, 9.92, 24.688], [10.192, 7.522, 20.501], [10.113, 7.521, 22.671], [3.036, 7.782, 20.634], [8.338, 1.031, 20.964], [2.16, 3.075, 17.034], [8.552, 10.258, 19.284], [6.292, 7.855, 20.642], [6.619, 10.248, 22.875], [8.372, 9.926, 24.686], [6.698, 2.335, 20.59], [3.119, 4.992, 22.876], [9.857, 6.235, 18.887], [3.252, 7.465, 16.8], [10.116, 10.248, 22.865], [6.227, 4.094, 19.726], [3.114, 2.271, 22.68], [3.387, 5.305, 17.165], [4.87, 0.863, 23.166], [10.119, 8.775, 24.254], [1.367, 0.86, 23.153], [10.108, 2.275, 22.674], [4.884, 6.238, 20.986], [8.013, 8.882, 20.609], [8.643, 3.923, 17.89], [8.368, 2.233, 24.638], [4.87, 6.111, 23.165], [4.908, 1.435, 20.959], [3.121, 8.774, 24.258], [6.63, 7.526, 22.68], [3.123, 7.52, 22.676], [3.121, 10.244, 22.868], [4.863, 4.672, 24.696], [2.68, 7.269, 14.821], [1.084, 7.649, 17.308], [1.369, 7.478, 24.624], [9.809, 8.811, 18.866], [6.953, 7.775, 17.245], [0.016, 3.576, 17.37], [8.379, 7.482, 24.637], [6.618, 4.999, 22.882], [2.734, 0.954, 18.711], [8.367, 0.867, 23.16], [1.368, 6.106, 23.158], [4.474, 5.095, 19.225], [4.862, 2.229, 24.642], [0.544, 3.483, 19.317], [4.874, 7.479, 24.635], [8.368, 4.677, 24.693], [10.118, 4.993, 22.872], [4.696, 8.901, 20.899], [6.624, 8.776, 24.264], [10.115, 3.522, 24.264], [1.37, 9.92, 24.679], [5.804, 9.176, 18.524], [3.068, 9.364, 17.071], [6.708, 6.623, 18.869], [0.525, 1.154, 15.157], [1.965, 1.552, 14.661], [2.374, 6.733, 13.439], [5.323, 0.57, 16.787], [6.226, 10.488, 17.806], [10.301, 2.39, 15.73], [3.5, 3.812, 16.82], [3.938, 3.475, 15.408], [0.889, 0.239, 16.342], [7.611, 9.911, 17.259], [8.63, 1.258, 12.693], [0.048, 7.098, 10.542], [2.264, 5.236, 13.374], [8.792, 7.183, 16.713], [9.741, 5.554, 12.532], [3.183, 0.93, 16.646], [2.863, 3.195, 13.574], [1.452, 8.886, 20.251], [6.754, 1.012, 18.867], [1.173, 9.778, 18.301], [3.575, 7.127, 12.499]]}, "structure_after_r2SCAN": {"cell_angstrom": [10.5, 10.5, 30.0], "elements": "Si O Si O O O O O O Si O O O O Si Si O Si O Si O O O O Si O Si Si O O Si O O Si Si Si O O O Si O Si O O O Si Si Si Si O O O O O O O O O O O Si Si O O Si O O Si O O O O O O O Hf Hf O O Hf O O O Hf O O Hf O Hf O O Hf O Hf O O Hf Hf O O Hf O O Hf O O O O Hf Hf Hf O O O O O Hf O Hf O O O O O O O O Hf Hf O O O Hf Hf Hf O O O O O O Hf Hf O O O O P O P O P O P O O O Lu O O O O Lu Lu O O Lu O", "tags": "000101000011010100011110011110011111011001010010000110010001110111100011112121111121212121212111112212112121222211122122222112111221221212221222111111111111111111111111", "positions_angstrom": [[9.522, 5.212, 6.526], [1.116, 10.161, 7.737], [8.882, 2.516, 6.519], [3.314, 9.63, 12.076], [2.77, 6.05, 5.694], [8.443, 3.378, 12.795], [8.828, 3.955, 5.742], [6.67, 3.954, 9.092], [2.35, 8.626, 5.812], [1.227, 9.735, 6.147], [8.744, 8.067, 12.409], [4.025, 3.608, 17.862], [7.623, 1.512, 6.252], [4.334, 8.251, 10.183], [9.323, 7.994, 6.466], [3.44, 4.394, 9.248], [2.025, 3.406, 5.431], [4.542, 7.228, 8.977], [2.175, 1.933, 7.482], [3.215, 0.476, 11.144], [6.389, 1.115, 13.292], [0.754, 1.879, 9.549], [2.246, 1.726, 11.674], [5.944, 7.46, 8.158], [6.15, 8.318, 6.778], [4.734, 0.9, 11.184], [9.768, 7.016, 17.344], [9.533, 7.987, 9.515], [2.747, 0.226, 9.624], [8.635, 5.38, 7.894], [1.447, 2.0, 6.024], [7.504, 9.998, 10.98], [6.44, 2.523, 11.071], [7.472, 8.427, 11.406], [9.401, 4.185, 11.857], [1.336, 2.779, 10.739], [1.71, 0.561, 5.304], [4.302, 3.075, 9.526], [5.975, 8.211, 12.083], [3.375, 7.465, 6.262], [9.518, 6.581, 5.684], [5.478, 1.907, 12.265], [7.717, 8.217, 6.358], [4.283, 5.741, 9.605], [3.365, 7.484, 7.887], [2.111, 4.739, 6.407], [10.066, 7.114, 12.105], [8.258, 4.146, 8.869], [6.875, 0.624, 7.418], [3.033, 4.495, 7.703], [9.944, 7.774, 7.972], [4.425, 2.943, 12.85], [0.377, 3.376, 11.881], [5.924, 9.937, 6.87], [8.842, 2.826, 8.117], [8.938, 1.463, 10.556], [4.935, 7.755, 5.807], [0.576, 4.932, 6.906], [10.242, 9.147, 5.777], [9.824, 9.543, 9.883], [8.597, 0.112, 9.843], [5.855, 2.663, 9.563], [5.98, 1.523, 8.411], [7.965, 7.678, 10.011], [4.344, 8.375, 11.785], [9.002, 4.4, 10.29], [9.823, 0.77, 14.089], [1.67, 0.915, 8.634], [10.326, 1.927, 6.147], [8.086, 10.448, 8.263], [2.15, 4.091, 10.213], [0.95, 7.61, 12.867], [7.92, 6.607, 21.065], [2.743, 4.291, 20.155], [0.819, 4.975, 24.732], [2.525, 2.354, 20.406], [7.824, 6.42, 23.201], [3.088, 7.31, 18.881], [9.547, 1.217, 19.015], [7.613, 5.332, 19.435], [4.829, 7.787, 16.421], [0.813, 1.608, 21.142], [6.067, 2.584, 22.726], [9.622, 2.568, 20.537], [0.812, 2.532, 24.669], [7.951, 3.811, 20.7], [2.567, 3.827, 24.308], [-0.228, 5.652, 16.621], [6.069, 3.834, 24.312], [0.811, 6.762, 21.09], [4.322, 10.226, 24.728], [9.648, 7.82, 20.538], [9.566, 7.827, 22.71], [2.503, 8.063, 20.669], [7.791, 1.334, 21.008], [1.672, 3.442, 17.016], [8.004, 10.538, 19.352], [5.775, 8.147, 20.676], [6.072, 10.554, 22.915], [7.824, 10.232, 24.726], [6.167, 2.652, 20.629], [2.572, 5.298, 22.916], [9.364, 6.541, 18.915], [2.792, 7.808, 16.858], [9.568, 10.553, 22.904], [5.715, 4.406, 19.745], [2.566, 2.577, 22.72], [2.983, 5.623, 17.127], [4.322, 1.169, 23.206], [9.572, 9.081, 24.294], [0.819, 1.166, 23.193], [9.56, 2.581, 22.714], [4.358, 6.532, 21.012], [7.513, 9.17, 20.706], [8.156, 4.236, 17.897], [7.82, 2.539, 24.678], [4.322, 6.416, 23.205], [4.371, 1.763, 20.986], [2.573, 9.079, 24.298], [6.082, 7.832, 22.719], [2.575, 7.826, 22.716], [2.574, 10.55, 22.908], [4.316, 4.978, 24.736], [2.422, 7.51, 14.839], [0.594, 7.976, 17.336], [0.821, 7.784, 24.664], [9.263, 9.101, 18.907], [6.496, 8.114, 17.271], [-0.479, 3.884, 17.365], [7.831, 7.788, 24.676], [6.071, 5.305, 22.922], [2.189, 1.296, 18.772], [7.82, 1.173, 23.2], [0.821, 6.412, 23.197], [3.975, 5.39, 19.232], [4.314, 2.534, 24.682], [0.036, 3.744, 19.318], [4.327, 7.785, 24.674], [7.821, 4.982, 24.733], [9.57, 5.299, 22.912], [4.165, 9.176, 20.929], [6.077, 9.082, 24.304], [9.567, 3.828, 24.304], [0.822, 10.226, 24.719], [5.422, 9.527, 18.614], [2.582, 9.697, 17.15], [6.22, 6.943, 18.884], [0.098, 1.462, 15.181], [1.542, 1.848, 14.689], [2.229, 6.917, 13.47], [4.835, 0.854, 16.815], [5.778, 10.833, 17.826], [9.844, 2.698, 15.702], [3.037, 4.124, 16.804], [3.508, 3.726, 15.418], [0.438, 0.598, 16.408], [7.145, 10.273, 17.251], [8.339, 1.345, 12.621], [-0.038, 7.136, 10.525], [2.055, 5.43, 13.424], [8.321, 7.506, 16.729], [9.714, 5.627, 12.533], [2.708, 1.275, 16.726], [2.568, 3.37, 13.525], [0.929, 9.179, 20.29], [6.267, 1.386, 18.867], [0.644, 10.087, 18.344], [3.512, 7.211, 12.595]]}, "run_times": ["melt and quench of 2 cells with the learned potential PET-MAD, 64 runs (168 atoms): 2,691 to 5,800 s each on 4 vCPUs (AMD EPYC, Intel Xeon).", "r²SCAN relaxation, 128 runs (168 atoms): 142 to 1,393 s each on 16 vCPUs (AMD EPYC, Intel Xeon).", "HSE06 single point, 4 runs (168 atoms): 432 to 876 s each on 16 vCPUs (AMD EPYC, Intel Xeon)."]}